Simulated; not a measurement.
{"title": "Co-reactant's ligand exchange, on TiN(111), with a full layer of NH in the places of the next N: first TiI₄ binds at N–H and loses I as HI; and in this step NH₃ replaces the grafted group's I with NH₂, releasing HI", "sort": "co-reactant's ligand exchange", "process": "Steps of this sort occur in a co-reactant's half-cycle of atomic layer deposition. These molecules and this surface are one of many combinations that were calculated for comparison, and need not be a working process.", "equation": "N–TiI₃* + NH₃ → N–TiI₂(NH₂)* + HI", "notation": "A star marks what is bound to the surface. The atoms before a grafted atom count the surface's hydrogens that its ligands have taken, and it may be bonded to more.", "surface": "TiN(111), with a full layer of NH in the places of the next N, carrying the product of N–H* + TiI₄ → N–TiI₃* + HI. Its Ti atom is bonded to one N and two NH of the face's own", "molecules": ["TiI₄, titanium tetraiodide", "NH₃, ammonia", "HI, hydrogen iodide"], "series": [{"series": "on several surfaces: first TiI₄ binds at X–H and loses I as HI; and in this step NH₃ replaces the grafted group's I with NH₂, releasing HI", "what_changes": "the surface", "here": "TiN(111), with a full layer of NH in the places of the next N"}, {"series": "on TiN(111), with a full layer of NH in the places of the next N: first TiL₄ binds at N–H and loses L as HL; and in this step NH₃ replaces the grafted group's L with NH₂, releasing HL", "what_changes": "the ligand L", "here": "I"}], "method": {"slab": "The slab was cut from the bulk crystal, with 7 atomic layers, of which 4 are Ti. The lowest 3 are held at the bulk's places. A held layer of O covers its back. The cell has r²SCAN+rVV10's own lattice constants. The full, ordered layer is an idealised ending. For this record DFT relaxed all but the 48 held atoms of the slab's 123 (Ti₄₉N₄₈H₁₁O₁₂I₃), in a periodic cell of 10.35 by 10.35 Å at 120° (0.93 nm²) that is 25 Å high.", "dft": "Plane-wave PAW DFT in our DFT code, with a cutoff of 540 eV (around which the plane waves fade out), a 3×3 mesh of k-points shifted from Γ by 0.5 and 0.5 of a step, Gaussian smearing of 0.2 eV and a dipole correction. Each gas is one molecule in a box, at the same cutoff. Structures were converged on r²SCAN+rVV10's own forces, to 0.03 eV/Å unless a doubt says otherwise, by our optimiser, in which a learned potential only chooses the next point. Each energy is then a single point with a search for lower electronic states, magnetic ones included. The values in rev-vdW-DF2 and RPBE are such single points on r²SCAN+rVV10's structures, and not those methods' own minima or saddles. RPBE has no dispersion term, so can put a state that dispersion binds, as it does a large adsorbed molecule, far too high.", "search": "Paths were searched with the potential PET-MAD (PET-MAD-S 1.6, learned from r²SCAN without spin), with D3(BJ) added. From 12 choices of reacting atoms it relaxed 208 poses with the bonds half made, tried to climb from 34 of them to saddles, and drove the bonds from 20 other starts, and found 9 paths, repeats included. The choices were of these sorts: at the grafted Ti, with the molecule's hydrogen going straight to the I; at the grafted Ti, with the molecule's proton passed on by an NH bonded to three Ti; at the grafted Ti, with the molecule's proton passed on by an NH bonded to four Ti. A second learned potential made 155 further searches for saddles and relaxed 200 poses of the adsorbed gas. 5 of the lowest paths were then tried in DFT. The record gives one that runs downhill from the gas if there is one, and otherwise the lowest, preferring those without side reactions. Each saddle has a negative curvature in DFT, and was followed down on both sides. A lower path, or another reaction altogether, may exist. Any barrier between the gas and the path's start wasn't searched for in DFT.", "zero_point_terms": "They are harmonic, from the vibrations of 16 atoms at and around the reacting bonds, with all the others held. Each is for r²SCAN+rVV10's own states, and needn't suit a method whose value is between others.", "warnings": "The optimiser's points go through the program's interface for dynamics, which can warn of a trajectory's energy whenever the search jumps to an unrelated structure. A real change of electronic state at a given structure shows against its single point, and is then listed as a doubt."}, "known_errors": ["This sort of step missed our check against measurements. Against 4 measured apparent activation energies, of silanes with silica's OH and of water with Al–CH₃, with zero-point terms added, r²SCAN+rVV10 was off by 0.27 eV on average (31% of their mean size), and too low in 2. On the same structures the error was 0.26 eV (30%) in HSE06-D3(BJ), 0.28 eV (33%) in rev-vdW-DF2, 0.48 eV (56%) in RPBE. Of 5 differences over 0.3 eV between those cases, r²SCAN+rVV10 had the right sign in 3, and was off by 0.45 eV (55%) on average. One reference was measured in supercritical CO₂, and one is our slope through two measured rates. No barrier of a metal precursor, or on a nitride, was checked. As a rough test of energies, one molecule's ligand exchanges in r²SCAN+rVV10 released this share of a whole cycle's measured heat, which includes the film's condensation: 72% for Al₂O₃.", "In 97 random steps of this kind, searched with one potential, a second search with twice the tries found a path more than 0.1 eV lower, or one with no barrier, in 16, where barriers averaged 0.9 eV. Three slower ones hadn't ended, and neither search can find a mechanism that wasn't among its routes.", "On our structures, mostly of non-metals, VASP's single points repeated 133 of r²SCAN+rVV10's barriers to 0.008 eV on average (1% of their mean size), and 159 reaction energies to 0.012 eV (1%). A finer k-mesh moved such values by under 0.01 eV on average (under 1%), and by 0.17 eV at most.", "Energies are electronic ones, extrapolated to no smearing, with no zero-point, thermal or entropy terms and no spin–orbit coupling. They hold for this slab and coverage, and the slab's size wasn't varied for this case."], "doubts": ["Some of these results are doubtful; see the notes after them."], "reacting_bonds": {"site_and_mechanism": "at the grafted Ti, with the molecule's proton passed on by an NH bonded to four Ti", "bonds_to_form": ["Ti120–N124", "H125–N91", "H92–I121"], "bonds_to_break": ["N124–H125", "N91–H92"], "bonds_free_to_break_or_stay": ["Ti120–I121"]}, "outcome": "Two saddles were found on the path. The path's largest rise is from the adsorbed complex to the products apart.", "values": [{"quantity": "barrier", "definition": "The energy of saddle 2 less that of the adsorbed complex. It's the path's largest rise from a minimum to a later saddle. The path itself starts 0.72 eV above the latter, and no barrier between those two was calculated.", "eV": null}, {"quantity": "saddle's energy from the gas", "definition": "The energy of saddle 2 less that of the reactants apart. It's negative where the saddle lies below the gas's level.", "eV": null}, {"quantity": "reverse barrier", "definition": "The energy of saddle 1 less that of intermediate 2. It's the largest such rise on the way back from the path's end.", "eV": {"r²SCAN+rVV10": 0.26, "rev-vdW-DF2": 0.27, "RPBE": 0.33}, "agreement": "The slab's 2 methods with dispersion span 0.01 eV, or 4% of r²SCAN+rVV10's value.", "zero_point_term_to_add_eV": {"r²SCAN+rVV10": -0.06}}, {"quantity": "largest rise", "definition": "Each method's own largest rise from one state to a later one, between the reactants and the products, among the states that it calculated. In r²SCAN+rVV10 it's from the adsorbed complex to the products apart.", "eV": null}, {"quantity": "adsorption energy", "definition": "The energy of the adsorbed complex less that of the reactants apart. It's negative where the gas binds, before it reacts. Only places near the reacting sites were searched.", "eV": {"r²SCAN+rVV10": -0.76, "rev-vdW-DF2": -0.73, "RPBE": -0.35}, "agreement": "The slab's 2 methods with dispersion agree on the sign, and span 0.03 eV, or 4% of r²SCAN+rVV10's value. RPBE, without dispersion, has the same sign as r²SCAN+rVV10.", "zero_point_term_to_add_eV": {"r²SCAN+rVV10": 0.08}}, {"quantity": "reaction energy", "definition": "The energy of the products apart less that of the reactants apart. It's negative where the step releases energy. The surface after was relaxed from this path's end, and may not be in its lowest form.", "eV": {"r²SCAN+rVV10": 1.26, "rev-vdW-DF2": 1.22, "RPBE": 0.9}, "agreement": "The slab's 2 methods with dispersion agree on the sign, and span 0.04 eV, or 3% of r²SCAN+rVV10's value. RPBE, without dispersion, has the same sign as r²SCAN+rVV10.", "zero_point_term_to_add_eV": {"r²SCAN+rVV10": -0.1}}, {"quantity": "reaction energy to the lowest product found", "definition": "The same equation's energy, to the lowest product of a separate search over sites and conformers, which a learned potential proposed and DFT relaxed. No path to that product was calculated. This case's series take this value. Its route or site, before it relaxed: at the grafted Ti, with the molecule's proton passed on by an NH bonded to four Ti. In it N91 is bonded to H125, Ti78, Ti79, Ti120 and Ti76; Ti120 is bonded to N95, N124, N91, N96, I123 and I121; N124 is bonded to H127, H126 and Ti120; H125 is bonded to N91.", "eV": {"r²SCAN+rVV10": 0.88, "rev-vdW-DF2": 0.84, "RPBE": 0.75}, "agreement": "The slab's 2 methods with dispersion agree on the sign, and span 0.04 eV, or 5% of r²SCAN+rVV10's value. RPBE, without dispersion, has the same sign as r²SCAN+rVV10."}, {"quantity": "reaction energy before anything leaves", "definition": "The energy of the path's end less that of the reactants apart.", "eV": {"r²SCAN+rVV10": 0.96, "rev-vdW-DF2": 0.96, "RPBE": 1.15}, "agreement": "The slab's 2 methods with dispersion agree on the sign, and span 0.00 eV, or 0% of r²SCAN+rVV10's value. RPBE, without dispersion, has the same sign as r²SCAN+rVV10.", "zero_point_term_to_add_eV": {"r²SCAN+rVV10": -0.07}}, {"quantity": "desorption energy of what leaves", "definition": "The energy of the products apart less that of the path's end. It includes the surface's relaxation afterwards, and no barrier to it was searched for.", "eV": {"r²SCAN+rVV10": 0.3, "rev-vdW-DF2": 0.26, "RPBE": -0.25}, "agreement": "The slab's 2 methods with dispersion agree on the sign, and span 0.04 eV, or 13% of r²SCAN+rVV10's value. RPBE, without dispersion, has the opposite sign to r²SCAN+rVV10.", "zero_point_term_to_add_eV": {"r²SCAN+rVV10": -0.03}}], "rate_constants": {"about": "log₁₀ of rates in s⁻¹ over one saddle at one site, by harmonic transition-state theory. Each takes its method's energies, and r²SCAN+rVV10's quantum vibrations of the atoms that the zero-point terms cover, with those under 50 cm⁻¹ raised to that. The spread is that of the methods with dispersion. It isn't the whole error, since tunnelling, other paths, anharmonic motion and the other atoms' entropy are left out. None is given where a barrier is too low for the theory, or from a molecule that the method binds by under 3kT. They haven't been checked against measurements, and aren't rates of growth or etching.", "tables": [{"of": "Backwards from intermediate 2 over saddle 1. The molecule can desorb instead, so this doesn't rank gases by how readily they react.", "rates": [{"celsius": 100, "log10_per_second": {"r²SCAN+rVV10": 9.5, "rev-vdW-DF2": 9.2, "RPBE": null}, "spread_in_decades": 0.3}, {"celsius": 200, "log10_per_second": {"r²SCAN+rVV10": 10.0, "rev-vdW-DF2": 9.8, "RPBE": null}, "spread_in_decades": 0.2}, {"celsius": 300, "log10_per_second": {"r²SCAN+rVV10": 10.4, "rev-vdW-DF2": 10.2, "RPBE": null}, "spread_in_decades": 0.2}, {"celsius": 400, "log10_per_second": {"r²SCAN+rVV10": 10.6, "rev-vdW-DF2": 10.5, "RPBE": null}, "spread_in_decades": 0.1}]}]}, "notes": ["The path was built on another form of the surface, to which the potential relaxed it. In DFT that lies 0.02 eV above the prepared one, whose place it takes as the reference.", "Where two minima follow each other on the path, the saddle between them wasn't located. They can differ in conformation or in bonding."], "states": {"about": "All of these are r²SCAN+rVV10's, unless a key names another method. An atom's number is its place in the cell, and a bonded neighbour is any atom within about 1.3 times the sum of the covalent radii, which at a saddle can be a mere contact. Energies count from the surface before the step, with any arriving gas far away. An imaginary wavenumber is from DFT's curvature along a direction that the optimiser's model gave, so its size is a lower limit. Stiff vibrations are the harmonic ones above 1300 cm⁻¹, of the atoms around the reacting bonds alone. Where a molecule has no bound empty level, its LUMO is a state of its box. A d band's centre is taken from 10 eV below the Fermi level to 5 eV above. The dipole is the whole cell's, and is positive where its positive end is on top.", "in_order": [{"state": "the surface before the step", "is": "a minimum", "lengths_Å": {"H92–I121": 3.05, "N91–H92": 1.03, "Ti120–I121": 2.96}, "stiff_vibrations_per_cm": [3327, 3349], "bonded_neighbours_Å": {"N91": "H92 1.03, Ti78 2.08, Ti79 2.10, Ti120 2.15, Ti76 2.16", "H92": "N91 1.03", "Ti120": "N95 1.91, N96 2.15, N91 2.15, I123 2.77, I122 2.77, I121 2.96", "I121": "Ti120 2.96"}, "bader_charges_e": {"N91": -1.57, "H92": 0.41, "Ti120": 1.92, "I121": -0.59}, "work_function_eV": 5.67, "d_band_centres_from_the_fermi_level_eV": {"Ti120": 0.54}, "dipole_e_Å": 0.12}, {"state": "the arriving gas", "is": "a molecule of NH₃", "lengths_Å": {"N124–H125": 1.01}, "stiff_vibrations_per_cm": [1670, 1671, 3475, 3592, 3594], "bonded_neighbours_Å": {"N124": "H127 1.01, H125 1.01, H126 1.01", "H125": "N124 1.01"}, "bader_charges_e": {"N124": -1.05, "H125": 0.35}, "homo_lumo_gap_eV": {"r²SCAN+rVV10": 6.23}}, {"state": "the adsorbed complex", "is": "a minimum off the path, the lowest that was found with the gas whole, which may lie at another site", "energy_eV": -0.76, "lengths_Å": {"N124–H125": 1.01, "N124–H105": 1.77, "H127–I121": 2.92}, "stiff_vibrations_per_cm": [1644, 1655, 3255, 3324, 3402, 3509, 3559], "bonded_neighbours_Å": {"H105": "N104 1.06", "I121": "Ti120 3.01", "N124": "H125 1.01, H126 1.02, H127 1.02", "H125": "N124 1.01", "H127": "N124 1.02"}, "bader_charges_e": {"H105": 0.49, "I121": -0.61, "N124": -1.1, "H125": 0.38, "H127": 0.39, "sum over the atoms from the gas": 0.05}, "work_function_eV": 5.4, "dipole_e_Å": 0.26}, {"state": "the path's start", "is": "a minimum", "energy_eV": -0.04, "lengths_Å": {"Ti120–N124": 2.26, "H125–N91": 2.37, "H92–I121": 5.27, "N124–H125": 1.02, "N91–H92": 1.01, "Ti120–I121": 2.8}, "other_bonds_since_the_reactants": "N91–Ti120 and N96–Ti120 parted"}, {"state": "saddle 1", "is": "a saddle", "energy_eV": 0.65, "lengths_Å": {"Ti120–N124": 2.0, "H125–N91": 1.16, "H92–I121": 5.21, "N124–H125": 1.46, "N91–H92": 1.03, "Ti120–I121": 2.84}, "angles_deg": {"H125–N124–Ti120": 100, "I121–Ti120–N124": 81, "N124–H125–N91": 170, "H92–N91–H125": 93, "N91–H92–I121": 68, "Ti120–I121–H92": 55}, "imaginary_wavenumber_per_cm": 387, "stiff_vibrations_per_cm": [1514, 1732, 3286, 3300, 3470, 3564], "bonded_neighbours_Å": {"N91": "H92 1.03, H125 1.16, Ti79 2.09, Ti78 2.13, Ti76 2.19", "H92": "N91 1.03, Ti76 2.11", "Ti120": "N95 1.88, N124 2.00, I123 2.79, I122 2.80, I121 2.84", "I121": "Ti120 2.84", "N124": "H127 1.01, H126 1.01, Ti120 2.00", "H125": "N91 1.16"}, "bader_charges_e": {"N91": -1.5, "H92": 0.38, "Ti120": 1.93, "I121": -0.56, "N124": -1.25, "H125": 0.5}, "work_function_eV": 5.05, "dipole_e_Å": 0.45, "other_bonds_since_the_reactants": "N91–Ti120 and N96–Ti120 parted"}, {"state": "intermediate 1", "is": "a minimum", "energy_eV": 0.64, "lengths_Å": {"Ti120–N124": 1.96, "H125–N91": 1.08, "H92–I121": 5.25, "N124–H125": 1.67, "N91–H92": 1.03, "Ti120–I121": 2.85}, "other_bonds_since_the_reactants": "N91–Ti120 and N96–Ti120 parted"}, {"state": "intermediate 2", "is": "a minimum", "energy_eV": 0.4, "lengths_Å": {"Ti120–N124": 1.86, "H125–N91": 1.02, "H92–I121": 2.57, "N124–H125": 3.04, "N91–H92": 1.04, "Ti120–I121": 5.19}, "stiff_vibrations_per_cm": [1500, 1537, 3033, 3263, 3366, 3377, 3499], "bonded_neighbours_Å": {"N91": "H125 1.02, H92 1.04, Ti78 2.12, Ti79 2.21, Ti76 2.24", "H92": "N91 1.04", "Ti120": "N124 1.86, N95 1.87, I123 2.64, I122 2.67", "I121": "none", "N124": "H126 1.02, H127 1.03, Ti120 1.86", "H125": "N91 1.02"}, "bader_charges_e": {"N91": -1.45, "H92": 0.41, "Ti120": 1.92, "I121": -0.64, "N124": -1.26, "H125": 0.4}, "work_function_eV": 5.29, "dipole_e_Å": 0.32, "other_bonds_since_the_reactants": "N91–Ti120 and N96–Ti120 parted"}, {"state": "saddle 2", "is": "a saddle", "energy_eV": 1.07, "lengths_Å": {"Ti120–N124": 1.87, "H125–N91": 1.02, "H92–I121": 1.74, "N124–H125": 2.95, "N91–H92": 1.69, "Ti120–I121": 5.11}, "angles_deg": {"H125–N124–Ti120": 80, "I121–Ti120–N124": 34, "N124–H125–N91": 120, "H92–N91–H125": 73, "N91–H92–I121": 165, "Ti120–I121–H92": 56}, "imaginary_wavenumber_per_cm": 229, "stiff_vibrations_per_cm": [1503, 3413, 3442, 3459, 3545], "bonded_neighbours_Å": {"N91": "H125 1.02, Ti76 2.03, Ti78 2.09, Ti79 2.10", "H92": "I121 1.74", "Ti120": "N95 1.84, N124 1.87, I123 2.66, I122 2.72", "I121": "H92 1.74", "N124": "H127 1.02, H126 1.02, Ti120 1.87", "H125": "N91 1.02"}, "bader_charges_e": {"N91": -1.47, "H92": 0.14, "Ti120": 1.93, "I121": -0.21, "N124": -1.25, "H125": 0.4}, "work_function_eV": 4.58, "dipole_e_Å": 0.68, "other_bonds_since_the_reactants": "N91–Ti120 and N96–Ti120 parted"}, {"state": "the path's end", "is": "a minimum", "energy_eV": 0.96, "lengths_Å": {"Ti120–N124": 1.88, "H125–N91": 1.02, "H92–I121": 1.63, "N124–H125": 2.5, "N91–H92": 2.68, "Ti120–I121": 5.45}, "stiff_vibrations_per_cm": [1495, 2156, 3421, 3484, 3496, 3600], "bonded_neighbours_Å": {"N91": "H125 1.02, Ti76 2.01, Ti78 2.03, Ti79 2.04", "H92": "I121 1.63", "Ti120": "N95 1.82, N124 1.88, I123 2.68, I122 2.69", "I121": "H92 1.63", "N124": "H127 1.01, H126 1.01, Ti120 1.88", "H125": "N91 1.02"}, "bader_charges_e": {"N91": -1.46, "H92": -0.03, "Ti120": 1.92, "I121": 0.03, "N124": -1.25, "H125": 0.38}, "work_function_eV": 4.2, "dipole_e_Å": 0.88, "other_bonds_since_the_reactants": "N91–Ti120 and N96–Ti120 parted"}, {"state": "the surface after the step", "is": "a minimum", "lengths_Å": {"Ti120–N124": 1.88, "H125–N91": 1.02, "N124–H125": 2.44}, "stiff_vibrations_per_cm": [1502, 3431, 3490, 3500, 3599], "bonded_neighbours_Å": {"N91": "H125 1.02, Ti76 2.01, Ti78 2.03, Ti79 2.03", "Ti120": "N95 1.82, N124 1.88, I123 2.69, I122 2.69", "N124": "H127 1.01, H126 1.01, Ti120 1.88", "H125": "N91 1.02"}, "bader_charges_e": {"N91": -1.46, "Ti120": 1.93, "N124": -1.25, "H125": 0.38}, "work_function_eV": 4.15, "dipole_e_Å": 0.9, "other_bonds_since_the_reactants": "N91–Ti120 and N96–Ti120 parted"}, {"state": "the leaving gas", "is": "a molecule of HI", "lengths_Å": {"H92–I121": 1.61}, "stiff_vibrations_per_cm": [2320], "bonded_neighbours_Å": {"H92": "I121 1.61", "I121": "H92 1.61"}, "bader_charges_e": {"H92": -0.06, "I121": 0.06}, "homo_lumo_gap_eV": {"r²SCAN+rVV10": 5.62}}]}, "structures": {"about": "Positions in Å of the reacting groups and the atoms that hold them, with the vacuum along +z. The slab is periodic in its plane, so two bonded atoms may be printed a cell apart. The minima and saddles are r²SCAN+rVV10's.", "the path's start": "Ti76 -1.74 5.98 14.26; Ti78 0.87 4.48 14.31; Ti79 0.87 7.47 14.33; N91 -0.03 5.97 15.36; H92 -0.26 5.78 16.32; N95 2.59 4.48 15.58; Ti120 2.51 4.60 17.40; I121 4.46 6.20 18.63; I122 0.22 3.56 18.65; I123 3.82 2.46 18.50; N124 1.36 6.47 17.91; H125 1.23 7.03 17.06; H126 0.45 6.26 18.30; H127 1.87 7.03 18.59", "saddle 1": "Ti76 -1.77 5.95 14.23; Ti78 0.86 4.46 14.31; Ti79 0.89 7.49 14.27; N91 0.02 6.03 15.49; H92 -0.75 6.51 15.98; N95 2.60 4.47 15.55; Ti120 2.73 4.52 17.42; I121 3.79 6.92 18.49; I122 1.39 2.32 18.51; I123 4.99 3.41 18.60; N124 1.00 5.46 17.83; H125 0.54 5.74 16.47; H126 0.27 4.89 18.24; H127 1.07 6.32 18.36", "saddle 2": "Ti76 -1.71 5.99 14.33; Ti78 0.85 4.46 14.29; Ti79 0.86 7.50 14.27; N91 -0.01 5.98 15.44; H92 -0.99 6.08 16.82; N95 2.58 4.47 15.45; Ti120 2.85 4.01 17.21; I121 -1.61 6.20 18.44; I122 4.15 2.03 18.55; I123 3.70 6.14 18.57; N124 1.16 3.77 17.98; H125 0.61 6.09 16.24; H126 1.14 3.48 18.95; H127 0.30 4.29 17.79", "the path's end": "Ti76 -1.73 5.98 14.33; Ti78 0.85 4.48 14.31; Ti79 0.87 7.48 14.28; N91 0.00 5.99 15.37; H92 -1.83 6.13 17.32; N95 2.59 4.48 15.47; Ti120 2.62 4.40 17.29; I121 -2.32 6.08 18.88; I122 3.84 2.39 18.60; I123 3.61 6.51 18.61; N124 0.87 4.31 17.95; H125 0.14 6.10 16.37; H126 0.72 4.31 18.96; H127 -0.02 4.39 17.48"}, "notes_on_the_results": {"doubts": ["The path's start lies 0.72 eV above the adsorbed complex. No path up to it was converged, so a higher saddle may lie there. Or a much easier way may start from that complex.", "The single point of the path's start has a force of 0.25 eV/Å, where the run that made its structure had 0.02."]}, "run_times": ["search for the lowest product with the learned potential PET-MAD and D3(BJ), 2 runs (125 to 127 atoms): 435 to 446 s each on 16 vCPUs (AMD EPYC).", "first guesses at the step's saddles with the learned potential PET-MAD and D3(BJ), 2 runs (125 to 127 atoms): 415 to 584 s each on 16 vCPUs (AMD EPYC).", "relaxations with a learned potential, and not DFT, 3 runs (123 to 127 atoms): 36 to 50 s each on one shared H100.", "checks of the proposed structures with the learned potential PET-MAD and D3(BJ), 3 runs (125 to 127 atoms): 40 to 321 s each on 8 vCPUs (AMD EPYC, Intel Xeon).", "r²SCAN+rVV10 relaxation in our DFT code, with the learned potential PET-MAD choosing the steps, 10 runs (120 to 127 atoms): 147 to 543 s each on 16 vCPUs (AMD EPYC, Intel Xeon).", "r²SCAN+rVV10 single point in our DFT code, with a search for lower electronic states, 16 runs (120 to 127 atoms): 461 to 1,713 s each on 16 vCPUs (AMD EPYC, Intel Xeon).", "r²SCAN+rVV10 relaxation of a molecule in our DFT code, with the learned potential PET-MAD choosing the steps, 3 runs (2 to 5 atoms): 14 to 42 s each on 8 vCPUs (AMD EPYC, Intel Xeon).", "r²SCAN+rVV10 single point of a molecule in our DFT code, with a search for lower electronic states, 3 runs (2 to 5 atoms): 18 to 99 s each on 8 vCPUs (AMD EPYC, Intel Xeon).", "search for the step's paths with the learned potential PET-MAD and D3(BJ) (127 atoms): 8,068 s on 16 vCPUs (AMD EPYC).", "searches for saddles and their ends with a learned potential, and not DFT, 3 runs (127 atoms): 27 to 549 s each on one shared H100.", "turning groups about their bonds, with no energies: 3 s on 4 vCPUs (Intel Xeon).", "r²SCAN+rVV10 search for saddles and their ends in our DFT code, with the learned potential PET-MAD choosing the steps (127 atoms): 3,601 s on 16 vCPUs (AMD EPYC).", "rev-vdW-DF2 single point in our DFT code, with a search for lower electronic states, 3 runs (123 to 127 atoms): 567 to 919 s each on 16 vCPUs (Intel Xeon).", "RPBE single point in our DFT code, with a search for lower electronic states, 3 runs (123 to 127 atoms): 245 to 400 s each on 16 vCPUs (AMD EPYC).", "rev-vdW-DF2 single point of a molecule in our DFT code, with a search for lower electronic states, 2 runs (2 to 4 atoms): 10 to 24 s each on 8 vCPUs (AMD EPYC, Intel Xeon).", "RPBE single point of a molecule in our DFT code, with a search for lower electronic states, 2 runs (2 to 4 atoms): 6 to 19 s each on 8 vCPUs (AMD EPYC, Intel Xeon).", "rev-vdW-DF2 single points on 5 structures in our DFT code, with a search for lower electronic states (127 atoms): 5,276 s on 16 vCPUs (Intel Xeon).", "RPBE single points on 5 structures in our DFT code, with a search for lower electronic states (127 atoms): 2,742 s on 16 vCPUs (Intel Xeon).", "r²SCAN+rVV10 force constants by finite differences in our DFT code, 7 runs (123 to 127 atoms): 3,059 to 6,361 s each on 16 vCPUs (AMD EPYC, Intel Xeon).", "r²SCAN+rVV10 force constants by finite differences in our DFT code, 2 runs (2 to 4 atoms): 44 to 52 s each on 8 vCPUs (AMD EPYC, Intel Xeon)."]}